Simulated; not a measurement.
{"formula": "Bi2Ir2O7", "space_group": "Fd-3m", "property": "dilute substitutional solute", "of": {"solute": "Ge"}, "method": {"name": "r²SCAN supercell, relaxed in a fixed cell and corrected for its strain", "program": "dft", "known_error": "In pure non-magnetic metals, plain r²SCAN missed 22 measured heats of solution by 0.13 eV on average and up to 0.5, 32 changes of volume by 0.6 Å³ and up to 3.8, with transition metals' the worst, and 18 bindings with a vacancy by 0.07 eV and up to 0.2, and all three heats at saturation were 0.3 to 0.7 eV too high; no compound was checked."}, "notes": ["One atom of Ge took the place of one of Bi or Ir or O in a supercell of 88 atoms that repeats every 10.3 Å, and the atoms were relaxed in the fixed cell. Each of four unlike sites was calculated.", "An element's sites are numbered in the order in which the structure lists them.", "The values leave out spin–orbit coupling."], "structure": {"origin_choice": 2, "cell": {"a": 10.333}, "sites": [["Bi", "16c", 0, 0, 0], ["Ir", "16d", 0.5, 0.5, 0.5], ["O", "8a", 0.125, 0.125, 0.125], ["O", "48f", 0.4191, 0.125, 0.125]], "relaxed_in": "r²SCAN", "starting_structure": "a calculated one from the Materials Project"}, "values": {"replaces": "Bi", "heat_of_solution_from_its_element_eV": -2.85, "chemical_potential_of_the_replaced_atom_for_that_heat_from_its_element_eV": -1.61, "heat_of_solution_at_saturation_eV": 0.7, "change_of_volume_Å3_per_solute_atom": -1.5}, "ground_state": {"method": "r²SCAN", "program": "dft", "energy_above_hull_meV_per_atom": 0, "magnetic_order": "none"}, "notes_on_the_results": {"notes": ["Its heat of solution on Bi is −2.85 eV, counted from Ge (space group Fd-3m), so dissolving it gives off heat. That is for the growth of the host that favours the solute most, with a chemical potential, counted from the element at 0 K, of −1.61 eV for Bi, in equilibrium with O₂ gas at 1000 K and 1 bar and solid IrO₂ from the Materials Project. The heat would be −2.54 eV on Ir, 2.79 eV on O1 and 3.28 eV on O2, in the growth that favours each. So those differences needn't be site preferences. The Ge prefers the site of Bi to that of Ir by 0.36 eV where the host is grown poorest in Bi, the site of Bi to that of Ir by 0.26 eV where it is poorest in Ir, and the site of Bi to that of Ir by 0.44 eV where it is poorest in O. At saturation the heat on Bi is 0.70 eV, with chemical potentials, counted from the elements at 0 K, of −3.07 eV for Ge and −1.12 eV for Bi, in equilibrium with elemental Ir, solid IrO₂ from the Materials Project and solid Bi₁₂GeO₂₀ from the Materials Project. The higher the heat at saturation, the less dissolves.", "With the Ge on Bi, relaxing moves the nearest atoms: 8 O by between 0.70 Å inwards and 0.19 Å outwards. The Ge ends 0.81 Å off the site, and as nearest neighbours has 4 O at 1.73 to 1.83 Å. By the cell's stress and the host's bulk modulus, each atom of Ge would shrink the crystal by 1.5 Å³, or 12% of a mean atom's volume. This state has no moments, and no run started with one on the solute.", "On Ir the Ge would change the volume by −2.2 Å³, and has 6 O at 1.94 Å. On O1 it would change the volume by +13.0 Å³, ends 2.33 Å off the site, and has 3 O at 1.91 to 1.95 Å. On O2 it would change the volume by +18.2 Å³, and has 2 Ir at 2.19 Å.", "No site between the atoms was calculated. Each cell was relaxed again after the Ge had been pushed 0.3 Å off its place, so that no symmetry could hold it. That lowered the cell's energy by 1.35 eV for the lone Ge on Bi and 5.62 eV for the lone Ge on O1, and the results above are for those forms. A lower form may still have been missed. Zero-point motion and the entropy of vibrations are left out."]}, "run_times": {"this_property": ["Choice of a supercell: 1 s on 16 vCPUs (AMD EPYC).", "r²SCAN single point (22 atoms, 8×8×8 k-mesh): 7 s on 16 vCPUs (AMD EPYC).", "r²SCAN single point, 14 runs: from 7 s (22 atoms, 8×8×8 k-mesh) to 6.8 min (88 atoms, 128 k-points) on 16 vCPUs (AMD EPYC), summing to 31 min.", "r²SCAN relaxation in a fixed cell, 14 runs (88 atoms, 3×3×3 k-mesh): from 25 s (4 steps) to 5.2 min (18 steps) on 16 vCPUs (AMD EPYC), summing to 27 min.", "Together these used 16 vCPU-hours.", "Its runs, timed or not, include those on the perfect crystal, but not any shared ones behind its elements' energies and its competing phases."]}}